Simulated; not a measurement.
{"formula": "Ca8Au2Al", "space_group": "C2/m", "property": "orbital make-up of the electronic states", "method": {"name": "r²SCAN, with Löwdin's projections of the states", "program": "our DFT code", "known_error": "In our tests on 61 crystals, our DFT code and VASP agreed within 0.05 eV on a centre and 1 point on a share nine times in ten, but another choice of orbitals often changes a share by 10 to 60% of itself, and typically moves a centre by 0.1 eV, or by 0.3 for an early metal's d and 0.7 for a metal's p."}, "notes": ["Our DFT code projects the states on free atoms' orbitals, made orthogonal by Löwdin's method, and our own script averages over energy, so counts and shares are approximate.", "A shell's centre is the mean energy of the middle 80% of its filled states, over all its element's atoms, and its marks are the means around their 10% and 90% points. Its count includes its share of the bonds, so a formally empty shell has one too.", "Energies are from the Fermi level, and states are counted down to −12 eV, or −17 for Al 3p. A shell may have gaps between its marks, so its centre is a mean and needn't be a level. Weight in a distant band can pull a mark far out, and the centre too.", "Densities of states are of both spins, and are converged to about 5%, except beside narrow peaks and in dips. Those at the Fermi level are averaged over about 0.1 eV, so beside a steep edge they take in its tail.", "The rest of the states lies in shells that aren't named, such as most elements' outer s, or in no orbital, as between the atoms. Most metals' empty p shells aren't projected on, so their neighbours' counts and shares take in part of that weight.", "The empty d shell of Ca is projected on for the shares, and not for the counts.", "The d shell of Ca is wide enough to take in part of the neighbours' states, so its weight at the Fermi level can be too high.", "These states are calculated without spin–orbit coupling, which would split Au 5d."], "structure": {"cell": {"a": 9.325, "b": 13.665, "c": 5.694, "beta": 104.28}, "sites": [["Ca", "4g", 0, 0.2399, 0], ["Ca", "4i", 0.371, 0, 0.1894], ["Ca", "8j", 0.1932, 0.1299, 0.5836], ["Au", "4h", 0, 0.3174, 0.5], ["Al", "2a", 0, 0, 0]], "relaxed_in": "r²SCAN", "starting_structure": "a calculated one from the Alexandria database"}, "values": {"filled_shells": {"Au 5d": {"electrons_per_atom": 9.8, "centre_eV": -4.91, "lower_mark_eV": -5.0, "upper_mark_eV": -4.8}, "Al 3p": {"electrons_per_atom": 3.7, "centre_eV": -1.11, "lower_mark_eV": -2.2, "upper_mark_eV": -0.3}}, "states_at_the_fermi_level_per_eV_per_atom": 0.58, "mean_states_per_eV_per_atom_in_ranges_from_the_fermi_level": {"−1.5 to 0 eV": 0.58, "−0.3 to 0 eV": 0.62, "0 to 0.3 eV": 0.6, "0 to 1.5 eV": 0.99}, "shares_at_the_fermi_level_percent": {"Ca 3d": 59, "Al 3p": 11, "Au 5d": 1, "the rest": 29}, "states_at_the_fermi_level_per_eV_per_atom_of_its_element": {"Ca 3d": 0.47, "Au 5d": 0.027, "Al 3p": 0.73}}, "ground_state": {"method": "r²SCAN", "program": "our DFT code", "energy_above_hull_meV_per_atom": 62, "magnetic_order": "none"}, "notes_on_the_results": {"notes": ["Within 1.5 eV of the Fermi level the density of states, per eV and atom and averaged over about 0.1 eV, is highest (1.33) at +1.40 eV. Within 1.5 eV of the Fermi level it is lowest (0.32) at the lower end of that range."]}, "run_times": {"this_property": ["Our DFT code, r²SCAN single point with density of states, 2 runs (11 atoms, 175 k-points, 972-point k-mesh for the density of states): 41 to 47 s each on 16 vCPUs (AMD EPYC).", "Of these, the runs added for the analysis of the shells (methods run: r²SCAN) used 13 vCPU-minutes.", "Of these, the runs added for the analysis of the Fermi level (methods run: r²SCAN) used 11 vCPU-minutes.", "A calculation may also rest on runs that weren't added for it."]}}